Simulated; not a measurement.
{"material": "amorphous Y₂O₃ on Ga₂AsP", "family": "amorphous insulators on silicon, germanium and other cubic channels", "design": {"channel": "Ga2AsP", "host": "Y", "guest": null, "share": 0.4, "nitrogen": 0}, "what": "one periodic stack of amorphous Y₂O₃ and Ga₂AsP(001), with two interfaces", "formula": "Ga48Y48As20O84P20", "method": "A stack is periodic, with two abrupt interfaces on Ga₂AsP(001), and has no native oxide, interlayer, hydrogen or fixed charge. Both of the channel's faces end in Ga. The insulator has just enough extra anions to take the electrons of the faces' cut bonds. The channel is an unstrained, ordered cell of eight atoms, and not a random alloy. The insulator was melted and quenched between the faces by the learned potential PET-MAD, with every mass set to 25 u, under restraints that keep the channel whole, its back bonds free of anions, the anions apart and the film unpolarised. Then r²SCAN relaxed it for up to about eight steps at one k-point, with the channel's inner planes held, and lined up the two sides by the potentials at their atoms. The insulator's edges are medians over 6 cells of the glass alone, which PET-MAD quenched and r²SCAN relaxed. They are from PBE0 with 1/ε∞ of exact exchange, in one snapshot of PET-MAD's zero-point and 300 K vibrations. The channel's edges are HSE06's at r²SCAN's lattice, with the valence edge raised as spin–orbit coupling raises r²SCAN's. The code is our DFT code, but for the channel's lattice and spin–orbit shift and the glass's ε∞, which are VASP's.", "check_against_measurements": {"summary": "This method failed its check, against internal photoemission from one group on 12 channels and photoemission from seven groups on silicon. Between channels, a change in the insulator's conduction edge over the channel's valence edge was 0.68 eV off (root mean square), where 0.5 was allowed and predicting no change gives 0.70. A change of insulator was 0.69 eV off for electrons, against 0.64, and 0.87 for holes, against 0.92. Without silica, both were about twice as far off as predicting no change. Against internal photoemission, the conduction edges of insulators other than silica lay 0.5 eV too low on silicon, on average, and 0.5 eV too high on germanium. Barriers for holes were 0.7 eV too high on average, and Al₂O₃'s and HfO₂'s on silicon 0.9 to 2.3 eV too high. Nine of the alloy channels weren't compared, SiGe among them. The channel's gap, which the barrier for electrons subtracts, is unchecked, as are the density, the permittivity and the bonds.", "properties": {}}, "caveats": ["The potential feels no long-range field, and it sets where the ions near the interface end up, and so the interface's dipole. Melting eight pairs again in r²SCAN moved their mean barriers by up to 0.7 eV, and the standard errors leave that out.", "A stack has a gap if r²SCAN gives it over 0.3 eV at its one k-point. The others are averaged in, and the mean is unsound if they are the majority.", "By our own rule, a cell is partly crystallised if its cations' strongest Bragg peak is over half a perfect crystal's. Glassy ones have 0.15 to 0.4 of it, and some lie between.", "The hybrid's gaps of these glasses can miss those of real films by about 2 eV either way. Silica's is 9.9 eV against a measured 8.9 (Afanas'ev and Stesmans, 2000)."], "this_stack": {"electron_barrier_ev": 1.219, "hole_barrier_ev": 2.43, "r2scan_gap_at_one_k_point_ev": 1.864}, "mean_of_all_stacks": {"electron_barrier_ev": 1.359, "hole_barrier_ev": 2.289, "percent_with_a_gap": 100.0}, "partly_crystallised": false, "strongest_bragg_peak_of_the_cations": 0.204, "mean_atom_of_the_channel_faces": {"bonds_to_insulator_anions": 2.0, "bonds_to_insulator_cations": 0.0, "bonds_along_the_face": 0.0, "share_with_under_four_bonds": 0.062}, "largest_force_left_ev_angstrom": 0.057, "quench_ps": 13.8, "structure_from_learned_potential": {"lattice_angstrom": [[11.115, 0.0, 0.0], [0.0, 11.115, 0.0], [0.0, 0.0, 32.725]], "sites_fractional": [["Ga", 0.9741, 0.0054, 0.4262], ["Ga", 0.2735, 0.2725, 0.4287], ["Ga", 0.0012, 0.498, 0.4444], ["Ga", 0.2636, 0.7683, 0.428], ["Ga", 0.4885, 0.9818, 0.4248], ["Ga", 0.7841, 0.2688, 0.4243], ["Ga", 0.4957, 0.4848, 0.4234], ["Ga", 0.7685, 0.7738, 0.426], ["P", 0.1288, 0.383, 0.3879], ["As", 0.3787, 0.1282, 0.3841], ["P", 0.1246, 0.8842, 0.3876], ["As", 0.373, 0.6262, 0.3834], ["P", 0.6355, 0.3768, 0.3839], ["As", 0.8806, 0.1336, 0.3774], ["P", 0.6277, 0.8763, 0.3833], ["As", 0.883, 0.621, 0.3879], ["Ga", 0.0176, 0.2595, 0.3401], ["Ga", 0.2455, 0.003, 0.3414], ["Ga", 0.0055, 0.751, 0.3429], ["Ga", 0.2436, 0.5013, 0.341], ["Ga", 0.5095, 0.251, 0.3408], ["Ga", 0.7447, 0.0026, 0.3392], ["Ga", 0.5056, 0.7489, 0.3405], ["Ga", 0.7518, 0.5072, 0.3411], ["P", 0.125, 0.125, 0.2972], ["As", 0.375, 0.375, 0.2972], ["P", 0.125, 0.625, 0.2972], ["As", 0.375, 0.875, 0.2972], ["P", 0.625, 0.125, 0.2972], ["As", 0.875, 0.375, 0.2972], ["P", 0.625, 0.625, 0.2972], ["As", 0.875, 0.875, 0.2972], ["Ga", 0.0044, 0.0, 0.2547], ["Ga", 0.2456, 0.25, 0.2547], ["Ga", 0.0044, 0.5, 0.2547], ["Ga", 0.2456, 0.75, 0.2547], ["Ga", 0.5044, 0.0, 0.2547], ["Ga", 0.7456, 0.25, 0.2547], ["Ga", 0.5044, 0.5, 0.2547], ["Ga", 0.7456, 0.75, 0.2547], ["P", 0.125, 0.375, 0.2123], ["As", 0.375, 0.125, 0.2123], ["P", 0.125, 0.875, 0.2123], ["As", 0.375, 0.625, 0.2123], ["P", 0.625, 0.375, 0.2123], ["As", 0.875, 0.125, 0.2123], ["P", 0.625, 0.875, 0.2123], ["As", 0.875, 0.625, 0.2123], ["Ga", 0.0044, 0.25, 0.1698], ["Ga", 0.2456, 0.0, 0.1698], ["Ga", 0.0044, 0.75, 0.1698], ["Ga", 0.2456, 0.5, 0.1698], ["Ga", 0.5044, 0.25, 0.1698], ["Ga", 0.7456, 0.0, 0.1698], ["Ga", 0.5044, 0.75, 0.1698], ["Ga", 0.7456, 0.5, 0.1698], ["P", 0.125, 0.125, 0.1274], ["As", 0.375, 0.375, 0.1274], ["P", 0.125, 0.625, 0.1274], ["As", 0.375, 0.875, 0.1274], ["P", 0.625, 0.125, 0.1274], ["As", 0.875, 0.375, 0.1274], ["P", 0.625, 0.625, 0.1274], ["As", 0.875, 0.875, 0.1274], ["Ga", 0.9995, 0.0064, 0.0853], ["Ga", 0.2426, 0.2483, 0.083], ["Ga", 0.0069, 0.5007, 0.083], ["Ga", 0.257, 0.739, 0.0852], ["Ga", 0.503, 0.9991, 0.0837], ["Ga", 0.7503, 0.244, 0.0864], ["Ga", 0.5061, 0.5004, 0.0852], ["Ga", 0.7423, 0.7534, 0.0832], ["P", 0.1291, 0.3785, 0.0376], ["As", 0.3625, 0.1105, 0.0415], ["P", 0.1319, 0.8749, 0.0483], ["As", 0.3934, 0.6273, 0.0379], ["P", 0.6225, 0.3627, 0.0474], ["As", 0.8718, 0.128, 0.0391], ["P", 0.6286, 0.8852, 0.0373], ["As", 0.8663, 0.621, 0.0399], ["Ga", 0.9801, 0.2753, 0.9973], ["Ga", 0.2504, 0.9621, 0.9974], ["Ga", 0.9947, 0.7707, 0.0112], ["Ga", 0.2907, 0.472, 0.9986], ["Ga", 0.4996, 0.24, 0.0057], ["Ga", 0.7179, 0.0394, 0.992], ["Ga", 0.5043, 0.7776, 0.9913], ["Ga", 0.7409, 0.4689, 0.0017], ["Y", 0.6411, 0.5746, 0.9028], ["O", 0.0293, 0.0747, 0.6237], ["Y", 0.8797, 0.343, 0.9101], ["O", 0.7705, 0.9026, 0.7097], ["Y", 0.1023, 0.0046, 0.759], ["O", 0.908, 0.0193, 0.7876], ["O", 0.9266, 0.4429, 0.7583], ["O", 0.9554, 0.317, 0.5513], ["O", 0.8138, 0.15, 0.7066], ["O", 0.4263, 0.1743, 0.5402], ["O", 0.8333, 0.6552, 0.7929], ["Y", 0.3024, 0.1961, 0.8272], ["O", 0.6538, 0.3878, 0.517], ["Y", 0.7675, 0.7633, 0.5787], ["O", 0.954, 0.366, 0.8432], ["O", 0.9355, 0.6094, 0.4834], ["O", 0.5636, 0.1418, 0.7228], ["Y", 0.8785, 0.8367, 0.8179], ["Y", 0.5193, 0.8, 0.5009], ["O", 0.3493, 0.8887, 0.8792], ["O", 0.9887, 0.5094, 0.9078], ["Y", 0.0146, 0.5222, 0.5457], ["O", 0.0964, 0.6602, 0.6987], ["O", 0.7009, 0.7457, 0.4769], ["Y", 0.4081, 0.0346, 0.9233], ["O", 0.6448, 0.7176, 0.6291], ["Y", 0.6013, 0.8442, 0.6792], ["O", 0.3925, 0.344, 0.979], ["O", 0.1136, 0.0769, 0.8619], ["O", 0.1237, 0.1987, 0.7846], ["O", 0.1284, 0.9496, 0.6982], ["O", 0.5829, 0.6661, 0.7109], ["O", 0.3622, 0.345, 0.7778], ["O", 0.8985, 0.8889, 0.5391], ["O", 0.5808, 0.1258, 0.9726], ["O", 0.7214, 0.2512, 0.7978], ["O", 0.4497, 0.1366, 0.629], ["O", 0.9654, 0.0802, 0.4768], ["O", 0.2134, 0.1873, 0.4728], ["Y", 0.0318, 0.2576, 0.4926], ["O", 0.2152, 0.8583, 0.6192], ["O", 0.4456, 0.5537, 0.8821], ["O", 0.5318, 0.5722, 0.4686], ["O", 0.646, 0.3717, 0.7047], ["Y", 0.0239, 0.6209, 0.7597], ["O", 0.8211, 0.2702, 0.6336], ["O", 0.1761, 0.545, 0.7931], ["O", 0.5698, 0.0109, 0.885], ["O", 0.3988, 0.9056, 0.6872], ["Y", 0.6398, 0.538, 0.6626], ["O", 0.2733, 0.1535, 0.7134], ["O", 0.5269, 0.024, 0.4782], ["O", 0.8307, 0.1579, 0.8787], ["Y", 0.2305, 0.8019, 0.681], ["O", 0.7891, 0.7014, 0.8935], ["O", 0.8813, 0.8802, 0.4484], ["O", 0.4056, 0.6735, 0.5309], ["O", 0.5805, 0.3715, 0.6162], ["Y", 0.3752, 0.3897, 0.9131], ["O", 0.4565, 0.7156, 0.8099], ["Y", 0.9621, 0.1717, 0.8283], ["Y", 0.3221, 0.5244, 0.4966], ["O", 0.1679, 0.6924, 0.8782], ["Y", 0.0252, 0.7909, 0.4949], ["Y", 0.1716, 0.8807, 0.8461], ["Y", 0.414, 0.0291, 0.74], ["Y", 0.5641, 0.2325, 0.4942], ["O", 0.0353, 0.4897, 0.6105], ["O", 0.0656, 0.8183, 0.7894], ["O", 0.8565, 0.3746, 0.9783], ["Y", 0.7028, 0.8778, 0.904], ["Y", 0.6238, 0.7002, 0.774], ["O", 0.5898, 0.496, 0.7932], ["Y", 0.1852, 0.3139, 0.7367], ["Y", 0.862, 0.3484, 0.7022], ["O", 0.6864, 0.1497, 0.5466], ["O", 0.1644, 0.9259, 0.5275], ["O", 0.8063, 0.5709, 0.5562], ["Y", 0.8602, 0.0122, 0.661], ["O", 0.4192, 0.2076, 0.8895], ["O", 0.6513, 0.8862, 0.5448], ["O", 0.1988, 0.6964, 0.4734], ["Y", 0.793, 0.4443, 0.8085], ["Y", 0.9718, 0.6307, 0.6477], ["O", 0.8287, 0.5328, 0.6731], ["O", 0.0138, 0.8229, 0.9604], ["Y", 0.3888, 0.3095, 0.5886], ["Y", 0.5484, 0.0329, 0.5782], ["Y", 0.0119, 0.0301, 0.9242], ["O", 0.3674, 0.8614, 0.9714], ["O", 0.4069, 0.9182, 0.5482], ["Y", 0.0326, 0.2875, 0.6197], ["O", 0.3739, 0.8765, 0.4517], ["O", 0.2254, 0.2451, 0.6177], ["Y", 0.4908, 0.9152, 0.8268], ["O", 0.0528, 0.3174, 0.6879], ["O", 0.6432, 0.5184, 0.9619], ["Y", 0.3884, 0.5295, 0.8135], ["O", 0.0057, 0.2162, 0.9456], ["O", 0.2764, 0.5397, 0.947], ["O", 0.7029, 0.3935, 0.8768], ["O", 0.6756, 0.0111, 0.636], ["Y", 0.3166, 0.0369, 0.5041], ["O", 0.4906, 0.1305, 0.8089], ["O", 0.2967, 0.4402, 0.5519], ["O", 0.2655, 0.3811, 0.858], ["Y", 0.7258, 0.0443, 0.7534], ["Y", 0.7336, 0.5487, 0.492], ["Y", 0.1086, 0.4891, 0.8547], ["O", 0.718, 0.1645, 0.4603], ["Y", 0.9805, 0.7012, 0.9109], ["Y", 0.2713, 0.7784, 0.5592], ["O", 0.8851, 0.3711, 0.4553], ["Y", 0.0406, 0.9169, 0.5852], ["O", 0.5525, 0.7566, 0.9354], ["O", 0.078, 0.7085, 0.5556], ["Y", 0.7505, 0.3324, 0.5725], ["Y", 0.2564, 0.0828, 0.6506], ["Y", 0.6242, 0.209, 0.6607], ["O", 0.9768, 0.874, 0.8747], ["Y", 0.7757, 0.0065, 0.5028], ["O", 0.5622, 0.9056, 0.76], ["O", 0.6883, 0.865, 0.8317], ["O", 0.3995, 0.3659, 0.4524], ["O", 0.205, 0.0273, 0.9486], ["Y", 0.5558, 0.3088, 0.7612], ["O", 0.8038, 0.9799, 0.9487], ["O", 0.9106, 0.8166, 0.6249], ["O", 0.1125, 0.4444, 0.4854], ["Y", 0.3419, 0.7069, 0.9136], ["O", 0.2817, 0.9849, 0.7945], ["Y", 0.6368, 0.1931, 0.8598]]}, "structure_after_r2scan": {"lattice_angstrom": [[11.115, 0.0, 0.0], [0.0, 11.115, 0.0], [0.0, 0.0, 32.725]], "sites_fractional": [["Ga", 0.9689, 0.0026, 0.4258], ["Ga", 0.2666, 0.2701, 0.428], ["Ga", 0.9928, 0.4936, 0.4432], ["Ga", 0.255, 0.7656, 0.4263], ["Ga", 0.4859, 0.9769, 0.4245], ["Ga", 0.7763, 0.264, 0.4232], ["Ga", 0.4888, 0.4847, 0.424], ["Ga", 0.7622, 0.7699, 0.4245], ["P", 0.1254, 0.3822, 0.387], ["As", 0.3777, 0.1272, 0.3844], ["P", 0.1208, 0.8849, 0.3864], ["As", 0.3701, 0.6253, 0.3828], ["P", 0.6306, 0.3774, 0.384], ["As", 0.8784, 0.1322, 0.3767], ["P", 0.6244, 0.875, 0.3818], ["As", 0.8801, 0.6191, 0.3872], ["Ga", 0.0162, 0.2581, 0.3399], ["Ga", 0.2445, 0.0024, 0.3414], ["Ga", 0.0042, 0.7501, 0.3427], ["Ga", 0.2418, 0.4994, 0.3407], ["Ga", 0.5084, 0.2504, 0.3409], ["Ga", 0.7437, 0.0018, 0.339], ["Ga", 0.5037, 0.7468, 0.34], ["Ga", 0.7493, 0.5049, 0.341], ["P", 0.125, 0.125, 0.2972], ["As", 0.375, 0.375, 0.2972], ["P", 0.125, 0.625, 0.2972], ["As", 0.375, 0.875, 0.2972], ["P", 0.625, 0.125, 0.2972], ["As", 0.875, 0.375, 0.2972], ["P", 0.625, 0.625, 0.2972], ["As", 0.875, 0.875, 0.2972], ["Ga", 0.0044, 0.0, 0.2547], ["Ga", 0.2456, 0.25, 0.2547], ["Ga", 0.0044, 0.5, 0.2547], ["Ga", 0.2456, 0.75, 0.2547], ["Ga", 0.5044, 0.0, 0.2547], ["Ga", 0.7456, 0.25, 0.2547], ["Ga", 0.5044, 0.5, 0.2547], ["Ga", 0.7456, 0.75, 0.2547], ["P", 0.125, 0.375, 0.2123], ["As", 0.375, 0.125, 0.2123], ["P", 0.125, 0.875, 0.2123], ["As", 0.375, 0.625, 0.2123], ["P", 0.625, 0.375, 0.2123], ["As", 0.875, 0.125, 0.2123], ["P", 0.625, 0.875, 0.2123], ["As", 0.875, 0.625, 0.2123], ["Ga", 0.0044, 0.25, 0.1698], ["Ga", 0.2456, 0.0, 0.1698], ["Ga", 0.0044, 0.75, 0.1698], ["Ga", 0.2456, 0.5, 0.1698], ["Ga", 0.5044, 0.25, 0.1698], ["Ga", 0.7456, 0.0, 0.1698], ["Ga", 0.5044, 0.75, 0.1698], ["Ga", 0.7456, 0.5, 0.1698], ["P", 0.125, 0.125, 0.1274], ["As", 0.375, 0.375, 0.1274], ["P", 0.125, 0.625, 0.1274], ["As", 0.375, 0.875, 0.1274], ["P", 0.625, 0.125, 0.1274], ["As", 0.875, 0.375, 0.1274], ["P", 0.625, 0.625, 0.1274], ["As", 0.875, 0.875, 0.1274], ["Ga", 0.9986, 0.0069, 0.0854], ["Ga", 0.2419, 0.248, 0.083], ["Ga", 0.0071, 0.4997, 0.0826], ["Ga", 0.2562, 0.7391, 0.0852], ["Ga", 0.5029, 0.9991, 0.0835], ["Ga", 0.7495, 0.2447, 0.0856], ["Ga", 0.5056, 0.5014, 0.0848], ["Ga", 0.7417, 0.7533, 0.0828], ["P", 0.127, 0.3743, 0.0368], ["As", 0.3623, 0.1109, 0.0413], ["P", 0.1303, 0.875, 0.0487], ["As", 0.3898, 0.6262, 0.037], ["P", 0.621, 0.3642, 0.0462], ["As", 0.8713, 0.1256, 0.0383], ["P", 0.6254, 0.8833, 0.0369], ["As", 0.8654, 0.6201, 0.039], ["Ga", 0.978, 0.2712, 0.9949], ["Ga", 0.248, 0.9635, 0.9981], ["Ga", 0.9943, 0.7712, 0.011], ["Ga", 0.2875, 0.4683, 0.9982], ["Ga", 0.4989, 0.2397, 0.0043], ["Ga", 0.7153, 0.0368, 0.992], ["Ga", 0.4973, 0.7778, 0.9905], ["Ga", 0.7414, 0.4686, 0.0002], ["Y", 0.6316, 0.5755, 0.8993], ["O", 0.0065, 0.0673, 0.622], ["Y", 0.8592, 0.3385, 0.909], ["O", 0.7534, 0.8958, 0.7075], ["Y", 0.077, 0.9899, 0.7595], ["O", 0.8855, 0.0077, 0.7888], ["O", 0.9058, 0.4348, 0.7566], ["O", 0.9412, 0.3119, 0.5504], ["O", 0.7972, 0.1424, 0.706], ["O", 0.4136, 0.1677, 0.5368], ["O", 0.8119, 0.6448, 0.7926], ["Y", 0.2819, 0.1883, 0.8261], ["O", 0.6494, 0.3796, 0.5136], ["Y", 0.7526, 0.758, 0.5779], ["O", 0.937, 0.3547, 0.8419], ["O", 0.9242, 0.6022, 0.4828], ["O", 0.5463, 0.1318, 0.7211], ["Y", 0.8574, 0.8225, 0.8205], ["Y", 0.5068, 0.7905, 0.4992], ["O", 0.3329, 0.883, 0.8784], ["O", 0.9661, 0.5061, 0.9047], ["Y", 0.0035, 0.5151, 0.5453], ["O", 0.0761, 0.657, 0.6974], ["O", 0.694, 0.748, 0.4754], ["Y", 0.3917, 0.0299, 0.9215], ["O", 0.6293, 0.7104, 0.6283], ["Y", 0.5837, 0.8378, 0.6782], ["O", 0.3909, 0.3432, 0.9775], ["O", 0.1024, 0.071, 0.8608], ["O", 0.1041, 0.1848, 0.7825], ["O", 0.1207, 0.9485, 0.6988], ["O", 0.5638, 0.6582, 0.7091], ["O", 0.3413, 0.3374, 0.7768], ["O", 0.8835, 0.8799, 0.5374], ["O", 0.5813, 0.1258, 0.972], ["O", 0.6965, 0.2443, 0.7958], ["O", 0.4334, 0.1302, 0.626], ["O", 0.9527, 0.0759, 0.4763], ["O", 0.2018, 0.1819, 0.4705], ["Y", 0.0201, 0.252, 0.4919], ["O", 0.1986, 0.8581, 0.6186], ["O", 0.4332, 0.5504, 0.8814], ["O", 0.5268, 0.5736, 0.4687], ["O", 0.6261, 0.3635, 0.7023], ["Y", 0.0022, 0.6133, 0.7581], ["O", 0.8041, 0.2589, 0.6323], ["O", 0.1538, 0.5366, 0.7916], ["O", 0.5532, 0.0063, 0.8836], ["O", 0.3817, 0.8992, 0.6855], ["Y", 0.6223, 0.5308, 0.6607], ["O", 0.2681, 0.1573, 0.7095], ["O", 0.5272, 0.0113, 0.4781], ["O", 0.8064, 0.153, 0.8769], ["Y", 0.2125, 0.7969, 0.6799], ["O", 0.7796, 0.7067, 0.8896], ["O", 0.8771, 0.8747, 0.4462], ["O", 0.3864, 0.6676, 0.5291], ["O", 0.5648, 0.3615, 0.6135], ["Y", 0.3629, 0.3862, 0.9116], ["O", 0.4348, 0.7082, 0.8082], ["Y", 0.9453, 0.16, 0.8288], ["Y", 0.3033, 0.5181, 0.4958], ["O", 0.1549, 0.6831, 0.8775], ["Y", 0.0129, 0.7834, 0.4936], ["Y", 0.1565, 0.8699, 0.8447], ["Y", 0.3932, 0.0216, 0.7386], ["Y", 0.5565, 0.2247, 0.4922], ["O", 0.0188, 0.4821, 0.6102], ["O", 0.0424, 0.8056, 0.7892], ["O", 0.8555, 0.3715, 0.9778], ["Y", 0.6882, 0.8789, 0.904], ["Y", 0.6024, 0.6905, 0.7724], ["O", 0.5676, 0.4884, 0.791], ["Y", 0.1666, 0.3032, 0.7353], ["Y", 0.8436, 0.3396, 0.7004], ["O", 0.6734, 0.1422, 0.5443], ["O", 0.1513, 0.9197, 0.5254], ["O", 0.7941, 0.5684, 0.5555], ["Y", 0.8409, 0.0085, 0.6587], ["O", 0.4036, 0.2034, 0.8875], ["O", 0.6358, 0.8771, 0.5439], ["O", 0.1839, 0.6901, 0.4696], ["Y", 0.7733, 0.4337, 0.8069], ["Y", 0.953, 0.6238, 0.6463], ["O", 0.8107, 0.5237, 0.6714], ["O", 0.0142, 0.8203, 0.9598], ["Y", 0.3714, 0.2994, 0.5858], ["Y", 0.5345, 0.0261, 0.5755], ["Y", 0.0067, 0.0218, 0.9249], ["O", 0.3619, 0.8628, 0.9707], ["O", 0.3935, 0.9123, 0.546], ["Y", 0.0161, 0.2783, 0.6182], ["O", 0.3661, 0.8735, 0.4504], ["O", 0.2069, 0.2312, 0.613], ["Y", 0.4741, 0.9078, 0.8253], ["O", 0.035, 0.3086, 0.6863], ["O", 0.6544, 0.5109, 0.9567], ["Y", 0.3683, 0.5219, 0.8124], ["O", 0.9933, 0.2109, 0.9424], ["O", 0.2665, 0.5356, 0.9467], ["O", 0.6861, 0.3915, 0.8734], ["O", 0.6562, 0.0042, 0.6342], ["Y", 0.3039, 0.0289, 0.5013], ["O", 0.4666, 0.1188, 0.8067], ["O", 0.277, 0.4335, 0.5511], ["O", 0.2504, 0.3781, 0.8568], ["Y", 0.7079, 0.0352, 0.7521], ["Y", 0.725, 0.546, 0.4914], ["Y", 0.0891, 0.4806, 0.8529], ["O", 0.7063, 0.1555, 0.4569], ["Y", 0.9689, 0.6969, 0.9112], ["Y", 0.2581, 0.7756, 0.5587], ["O", 0.8799, 0.3638, 0.4536], ["Y", 0.0241, 0.9113, 0.5835], ["O", 0.5443, 0.7525, 0.9345], ["O", 0.0681, 0.7019, 0.5543], ["Y", 0.7365, 0.3234, 0.571], ["Y", 0.245, 0.0751, 0.6488], ["Y", 0.6046, 0.2009, 0.6588], ["O", 0.9693, 0.8687, 0.8746], ["Y", 0.7588, 0.9932, 0.4995], ["O", 0.5435, 0.8964, 0.7581], ["O", 0.6672, 0.857, 0.8308], ["O", 0.3901, 0.3667, 0.452], ["O", 0.1966, 0.0277, 0.9497], ["Y", 0.5342, 0.3004, 0.7587], ["O", 0.7982, 0.9728, 0.9485], ["O", 0.8961, 0.8105, 0.6234], ["O", 0.1019, 0.4397, 0.4847], ["Y", 0.3294, 0.7007, 0.9131], ["O", 0.2595, 0.9729, 0.7924], ["Y", 0.6169, 0.1886, 0.8579]]}, "definitions": "The barrier for holes is the channel's valence edge less the insulator's, and that for electrons is the insulator's conduction edge less the channel's. By our own rule, the glass's valence edge passes over one filled level for every 20 anions, which in oxides usually puts it 0.2 to 0.7 eV under the highest, and with nitrogen can put it further. Its conduction edge passes over up to as many empty levels that are spread over fewer than ten atoms.", "run_times": ["r²SCAN and HSE06 on the channel's crystal in our DFT code (8 atoms): 49 s on 16 vCPUs (AMD EPYC).", "melt, quench and vibrations of the glass with PET-MAD, 6 runs (100 atoms): 794 to 1,457 s each on 4 vCPUs (AMD EPYC, Intel Xeon).", "r²SCAN relaxation of the glass in our DFT code, 6 runs (100 atoms): 71 to 793 s each on 16 vCPUs (AMD EPYC, Intel Xeon).", "levels of the glass in our DFT code, once with HSE06 and twice with dielectric-dependent PBE0, 6 runs (100 atoms): 268 to 374 s each on 16 vCPUs (AMD EPYC, Intel Xeon).", "melt and quench of the insulator on the channel with PET-MAD, 10 runs (220 atoms): 635 to 1,402 s each on 16 vCPUs (AMD EPYC, Intel Xeon).", "r²SCAN relaxation of the stack in our DFT code, 10 runs (220 atoms): 168 to 568 s each on 16 vCPUs (AMD EPYC, Intel Xeon)."]}